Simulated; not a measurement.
{"formula": "Zr2Te3", "space_group": "R-3c", "property": "relaxed structure and formation energy", "method": {"name": "r²SCAN+rVV10", "program": "dft"}, "notes": ["A learned potential took the relaxation's first steps, and DFT finished it. No distortion of lower symmetry was looked for, except any that an order of spins or orbitals brings, so the crystal may be unstable against one.", "The values with spin–orbit coupling rest on a further run, with no atom moved. All the others leave it out.", "The hull is built from a list of measured and predicted phases of these elements, in the same method. Most of those were relaxed by a learned potential and then loosely by DFT, which in a few left the potential's cell as it was.", "In our tests the cohesive energies of 22 transition metals missed by 0.4 eV per atom on average, and a compound carries its elements' errors in proportion.", "The states at the Fermi level are averaged over about 0.1 eV.", "The formation energy is relative to ω-Zr (lower in r²SCAN+rVV10 than its usual form) and trigonal Te."], "values": {"formation_energy_eV_per_atom": -1.007, "energy_above_hull_meV_per_atom": 72, "cohesive_energy_eV_per_atom": 4.9, "band_gap_eV": 0.0, "states_at_fermi_level_per_eV_per_atom": 0.56, "unenhanced_sommerfeld_coefficient_mJ_per_K2_per_mol_of_atoms": 1.33, "density_g_per_cm3": 6.38, "volume_Å3_per_atom": 29.41, "magnetic_order": "none", "formation_energy_with_spin_orbit_eV_per_atom": -0.999, "band_gap_with_spin_orbit_eV": 0.0, "states_at_fermi_level_with_spin_orbit_per_eV_per_atom": 0.57, "dimensions_of_bonding": 3, "is_polar": false, "nearest_neighbours_Å": {"Zr–Te": 2.9}, "neighbours": {"Zr": "6 Te (3 at 2.90 and 3 at 2.94 Å) and 1 Zr at 3.11 Å [ZrTe₆ octahedron]", "Te": "4 Zr (2 at 2.90 and 2 at 2.94 Å)"}, "lowest_mixture_of_other_formulas": [{"formula": "Zr5Te8", "space_group": "C2/m", "share_of_atoms": 0.867, "formation_energy_eV_per_atom": -1.08, "structure_is_by_analogy": true}, {"formula": "ZrTe", "space_group": "P-6m2", "share_of_atoms": 0.133, "formation_energy_eV_per_atom": -1.074, "structure_is_from": "the Materials Project"}], "energy_above_that_mixture_meV_per_atom": 72}, "structure": {"cell": {"a": 7.16, "c": 19.873}, "sites": [["Zr", "12c", 0, 0, 0.1717], ["Te", "18e", 0.3412, 0, 0.25]], "relaxed_in": "r²SCAN+rVV10", "before_relaxation": {"source": "a calculated one from the Alexandria database", "space_group": "R-3c", "cell": {"a": 7.149, "c": 20.147}, "sites": [["Zr", "12c", 0, 0, 0.1714], ["Te", "18e", 0.3433, 0, 0.25]]}}, "notes_on_the_results": {"notes": ["Through its 6 Te, Zr shares a face with 1 Zr, edges with 3 Zr, and corners with 9 Zr (Zr–Te–Zr 130 to 135°).", "Another structure of this formula, one from the Materials Project in space group R-3, lies 70 meV per atom below the crystal. That structure has a formation energy of −1.077 eV per atom and 28.3 Å³ per atom, and is listed with 10 atoms in its primitive cell. On its own mesh of k-points, that structure's gap is zero in r²SCAN+rVV10.", "No lower state came from starting with parallel or opposed spins."], "on_the_method": {"known_error": "On compounds with a large volume per atom in our tests, it missed measured formation enthalpies by 0.06 eV per atom and volumes by 1.7% on average. Its competing phases and elements may have used any of our builds. Put on one zero, their energies agreed within 0.13 meV per atom in nine of ten, but about one magnetic run in fifty ended in another state."}}, "run_times": {"relaxation_and_ground_state": ["The learned potential PET-MAD, first guess at the structure, which DFT may not use (10 atoms): 10 s on 4 vCPUs (AMD EPYC).", "r²SCAN+rVV10 single point, 8 runs (10 atoms): from 5 s (128 k-points, light settings) to 14 s (5×5×5 k-mesh, spin-polarised, light settings) on 4 vCPUs (AMD EPYC), summing to 76 s.", "r²SCAN+rVV10 single point, 4 runs: from 9 s (10 atoms, 5×5×5 k-mesh, spin-polarised, light settings) to 18 s (20 atoms, 64 k-points, spin-polarised, light settings) on 16 vCPUs (Intel Xeon), summing to 52 s.", "r²SCAN+rVV10 relaxation (10 atoms, 162 k-points, 5 steps): 8 s on 16 vCPUs (Intel Xeon).", "r²SCAN+rVV10 single point with band energies (10 atoms, 196 k-points, bands at 101 k-points): 14 s on 16 vCPUs (Intel Xeon).", "r²SCAN+rVV10 single point with density of states (10 atoms, 4×4×4 k-mesh, 8×8×8 k-mesh for the density of states): 13 s on 16 vCPUs (Intel Xeon).", "r²SCAN+rVV10+SOC single point with density of states (10 atoms, 4×4×4 k-mesh, 8×8×8 k-mesh for the density of states): 29 s on 16 vCPUs (Intel Xeon).", "Together these used 37 vCPU-minutes."]}}